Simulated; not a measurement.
{"formula": "Rb2PaF7", "space_group": "C2/c", "property": "relaxed structure and formation energy", "method": {"name": "r²SCAN", "program": "dft", "known_error": "On compounds of Pa to Cm in our tests, with or without rVV10, it missed over 50 measured formation enthalpies by 0.07 to 0.08 eV per atom and 147 volumes by 2.2% on average."}, "notes": ["A learned potential took the relaxation's first steps, and DFT finished it. No distortion of lower symmetry was looked for, except any that an order of spins or orbitals brings, so the crystal may be unstable against one.", "The values with spin–orbit coupling rest on a further run, with no atom moved. All the others leave it out. With Pa to Cm we haven't tested the coupling's effect on the formation energy against measurement, and it can differ much between functionals and between programs.", "The hull is built from a list of measured and predicted phases of these elements, in the same method. Most of those were relaxed by a learned potential and then loosely by DFT, which in a few left the potential's cell as it was.", "In our tests the cohesive energies of Th to Cm missed by up to 1 eV per atom.", "A label such as F1 counts that element's sites, in the structure's order.", "The formation energy is relative to bcc Rb, tetragonal Pa and F₂ molecules.", "Our list of phases has no other structure of this formula, so none was compared.", "Few compounds of Pa have been made, so a missing competing phase is likelier than usual.", "Protactinium has no stable isotope, so this crystal is radioactive.", "Where empty 5f levels set the gap, that in r²SCAN can be far narrower than a hybrid functional's, and we haven't tested it against measurement.", "With spin–orbit coupling a gap in r²SCAN is usually too narrow, so it needn't be nearer the real one than the gap without."], "structure": {"cell": {"a": 14.114, "b": 6.972, "c": 8.208, "beta": 124.75}, "sites": [["Rb", "8f", 0.1723, 0.0093, 0.112], ["Pa", "4e", 0, 0.4733, 0.25], ["F", "4e", 0, 0.1563, 0.25], ["F", "8f", 0.073, 0.3712, 0.0798], ["F", "8f", 0.1102, 0.2864, 0.7911], ["F", "8f", 0.1713, 0.3821, 0.4872]], "relaxed_in": "r²SCAN", "before_relaxation": {"source": "a measured one from the Crystallography Open Database", "space_group": "C2/c", "cell": {"a": 14.103, "b": 6.936, "c": 8.147, "beta": 124.85}, "sites": [["Rb", "8f", 0.1715, 0.0095, 0.1124], ["Pa", "4e", 0, 0.476, 0.25], ["F", "4e", 0, 0.1589, 0.25], ["F", "8f", 0.0726, 0.3722, 0.0776], ["F", "8f", 0.1102, 0.2842, 0.7899], ["F", "8f", 0.1706, 0.3829, 0.4847]]}}, "values": {"formation_energy_eV_per_atom": -3.765, "energy_above_hull_meV_per_atom": 0, "cohesive_energy_eV_per_atom": 5.17, "band_gap_eV": 4.68, "gap_is_direct": true, "least_direct_gap_eV": 4.68, "density_g_per_cm3": 5.35, "volume_Å3_per_atom": 16.59, "magnetic_order": "none", "formation_energy_with_spin_orbit_eV_per_atom": -3.777, "band_gap_with_spin_orbit_eV": 4.33, "least_direct_gap_with_spin_orbit_eV": 4.33, "dimensions_of_bonding": 3, "is_polar": false, "nearest_neighbours_Å": {"Pa–F": 2.16, "Rb–F": 2.8}, "neighbours": {"Rb": "10 F at 2.80 to 3.37 Å [2 more F at 3.91 to 3.94 Å]", "Pa": "9 F at 2.16 to 2.53 Å", "F1": "1 Pa at 2.21 Å and 4 Rb (2 at 2.80 and 2 at 3.37 Å)", "F2": "2 Pa at 2.27 and 2.53 Å (118° apart) and 2 Rb at 2.83 and 3.14 Å", "F3": "1 Pa at 2.18 Å and 3 Rb (1 at 2.94, 1 at 2.97 and 1 at 3.05 Å)", "F4": "1 Pa at 2.16 Å and 3 Rb (1 at 2.83, 1 at 2.89 and 1 at 2.91 Å)"}, "lowest_mixture_of_other_formulas": [{"formula": "Rb3PaF8", "space_group": "I4/mmm", "share_of_atoms": 0.6, "formation_energy_eV_per_atom": -3.644, "structure_is_by_analogy": true}, {"formula": "RbPaF6", "space_group": "Cmme", "share_of_atoms": 0.4, "formation_energy_eV_per_atom": -3.898, "structure_is_from": "our own calculations"}], "energy_above_that_mixture_meV_per_atom": -20}, "measured": ["Measured at 100 K: a = 14.103 Å, b = 6.936 Å, c = 8.147 Å and β = 124.85° (Inorganic Chemistry, 2014; COD 4337362). The relaxed volume is 1.5% larger. In the measured cell, the relaxed fractional coordinates put every atom within 0.02 Å of its measured place.", "Measured: volume 16.35 Å³/atom (100 K, diffraction)."], "notes_on_the_results": {"notes": ["Through its 9 F, Pa shares edges with 2 Pa. That count leaves out Rb.", "The relaxed crystal is itself among the listed phases, one from the Materials Project, and the Materials Project or the COD lists a sample in its space group.", "No moments survive from a start with parallel spins.", "The band gap is direct, at the zone-boundary point k = (1, 0, 0). The conduction bands are as low at the zone-boundary point k = (0.5, 0.5, 0), to within 0.01 eV. Here k is in the reciprocal axes of the conventional cell."]}, "run_times": {"relaxation_and_ground_state": ["r²SCAN single point, 2 runs (20 atoms): 11 s (24 k-points) and 45 s (30 k-points, spin-polarised) on 4 vCPUs (AMD EPYC).", "r²SCAN single point (20 atoms, 135 k-points): 11 s on 16 vCPUs (AMD EPYC).", "r²SCAN relaxation (20 atoms, 30 k-points, 9 steps): 39 s on 16 vCPUs (AMD EPYC).", "r²SCAN single point with band energies, 2 runs (20 atoms, 30 k-points): 12 s (bands at 37 k-points) and 14 s (bands at 68 k-points) on 16 vCPUs (AMD EPYC).", "r²SCAN+SOC single point with band energies, 2 runs (20 atoms, 24 k-points): 47 s (bands at 12 k-points) and 9.2 min (with a search for the band edges over many further k-points) on 16 vCPUs (AMD EPYC).", "Together these used 3.1 vCPU-hours."]}}